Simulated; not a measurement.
{"formula": "Zn2Mo3O8", "space_group": "P6_3mc", "property": "relaxed structure and ground state", "method": {"name": "B3LYP", "program": "dft", "in_general": "The crystal is relaxed with density functional theory in a plane-wave PAW code, using B3LYP, a hybrid functional that was fitted to molecules, with a fifth of exact exchange, with spin. DFT starts from a learned potential's guess (PET-MAD or PET-OMat) where that lies near the starting structure, and from the starting structure too where the guess goes far. A few collinear magnetic orders are tried wherever a moment survives, and the relaxation keeps the starting symmetry unless such an order lowers it. All this is at 0 K, for perfectly ordered crystals, without zero-point energy, spin–orbit coupling, a Hubbard U or long-range dispersion forces. Here r²SCAN relaxes each crystal first and searches its magnetic orders. B3LYP then relaxes it again on a coarser k-mesh, and its energy is corrected to the usual mesh by the change that r²SCAN shows between the two. In HSE06, where we tested it, that leaves an error of about 2 meV per atom in an insulator, and up to 20 in a metal. Where both functionals give a crystal no moments and a gap of over 0.15 eV, and r²SCAN shows that the coarser mesh displaces its structure, that is corrected in the same way."}, "values": {"volume_Å3_per_atom": 11.29, "density_g_per_cm3": 6.19, "formation_energy_eV_per_atom": -1.981, "band_gap_eV": 3.29, "least_direct_gap_eV": 3.29, "magnetic_order": "none"}, "structure": {"cell": {"a": 5.809, "c": 10.043}, "sites": [["Zn", "2b", "1/3", "2/3", 0], ["Zn", "2b", "1/3", "2/3", 0.4318], ["Mo", "6c", 0.1451, 0.8549, 0.6982], ["O", "2a", 0, 0, 0.0584], ["O", "2b", "1/3", "2/3", 0.8034], ["O", "6c", 0.1659, 0.8341, 0.3128], ["O", "6c", 0.4878, 0.5122, 0.5844]], "relaxed_in": "B3LYP", "starting_structure": "a measured one from the Crystallography Open Database", "before_relaxation": {"space_group": "P6_3mc", "cell": {"a": 5.784, "c": 9.9}, "sites": [["Zn", "2b", "1/3", "2/3", 0], ["Zn", "2b", "1/3", "2/3", 0.4353], ["Mo", "6c", 0.146, 0.854, 0.6986], ["O", "2a", 0, 0, 0.0567], ["O", "2b", "1/3", "2/3", 0.8034], ["O", "6c", 0.1672, 0.8328, 0.3152], ["O", "6c", 0.4884, 0.5116, 0.5823]]}}, "measured": ["Measured at an unlisted temperature: a = 5.784 Å and c = 9.900 Å (Abe et al., Journal of Solid State Chemistry, 2009; COD 1563740). The relaxed volume is 2.3% larger. In the measured cell, the relaxed fractional coordinates put every atom within 0.04 Å of its measured place."], "notes_on_the_results": {"notes": ["Relaxed Zn₂Mo₃O₈: space group P6_3mc, 26 atoms in the primitive cell, 11.29 Å³ per atom, 6.19 g/cm³", "Neighbours: Zn1 has 4 O (1 at 1.97 and 3 at 1.99 Å) [ZnO₄ tetrahedron, angles 103 to 115°]. Zn2 has 6 O (3 at 2.07 and 3 at 2.18 Å) [ZnO₆ octahedron, angles 76 to 97°]. Mo has 6 O at 1.95 to 2.17 Å and 2 Mo at 2.53 Å [MoO₆ octahedron, uneven bonds, angles 78 to 100°]. O1 has 3 Mo at 2.03 Å. O2 has 1 Zn at 1.97 Å and 3 Mo at 2.17 Å. O3 has 2 Mo at 1.95 Å and 1 Zn at 2.07 Å. O4 has 2 Zn at 1.99 and 2.18 Å and 2 Mo at 2.09 Å. The shortest Zn–Mo distance is 3.28 Å and Zn–Zn 3.42 Å.", "Formation energy: −1.981 eV per atom, from hcp Zn (space group P6_3/mmc), bcc Mo (space group Im-3m) and O₂ molecules.", "Magnetism: no moments.", "r²SCAN had relaxed the crystal to 10.98 Å³ per atom.", "Band gap (B3LYP): 3.29 eV, direct, at a point near k = (0.43, 0, 0). On this structure r²SCAN's gap is 1.92 eV, from a point near k = (0.33, 0.19, 0) to a point near k = (0.43, 0, 0), and its least direct gap is 1.93 eV. Here k is in the reciprocal axes of the conventional cell."]}, "run_times": {"this_calculation": ["The learned potential PET-MAD, first guess at the structure, which DFT may not use (26 atoms): 13 s on 4 vCPUs (AMD EPYC).", "r²SCAN single point, 4 runs (26 atoms): from 11 s (32 k-points) to 41 s (196 k-points) on 4 vCPUs, summing to 2.1 min.", "r²SCAN relaxation (26 atoms, 48 k-points, 6 steps): 7 s on 16 vCPUs (AMD EPYC).", "B3LYP relaxation (26 atoms, 32 k-points, 9 steps): 2.2 min on 16 vCPUs (Intel Xeon).", "r²SCAN single point with band energies (26 atoms, 48 k-points, bands at 41 k-points): 16 s on 16 vCPUs (Intel Xeon).", "r²SCAN single point with band energies (26 atoms, 48 k-points, bands at 24 k-points): 26 s on 4 vCPUs (AMD EPYC).", "B3LYP single point with band energies (26 atoms, 48 k-points, bands at 2 k-points): 58 s on 16 vCPUs (AMD EPYC).", "Together these used 68 vCPU-minutes."]}}